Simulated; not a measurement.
{"formula": "Ba2AuZn4Al3", "space_group": "P-4m2", "property": "plasma frequency and Fermi velocity", "method": {"name": "r²SCAN", "program": "The DFT code and BoltzTraP2 26.3.1", "known_error": "In our tests on 28 metals, its plasma frequencies missed the measured ones by 13% in the median and were mostly too high, most of all in the magnets Fe and FeSn, at 1.7 and 2.6 times the measured."}, "notes": ["BoltzTraP2 interpolated the bands from 594 irreducible k-points. The sums over the Fermi surface are at 300 K, without spin–orbit coupling. The plasma frequency is Drude's, unscreened. All electrons are taken to have one mean free path λ, which isn't calculated. Correlations that make electrons heavier are left out."], "values": {"plasma_frequency_eV": 4.33, "rms_fermi_velocity_1e5_m_per_s": 6.14, "resistivity_times_mean_free_path_1e-16_ohm_m2": 17.3, "lowest_plasma_frequency_eV": 3.25, "highest_plasma_frequency_eV": 4.77, "resistivity_times_mean_free_path_along_best_axis_1e-16_ohm_m2": 14.2, "resistivity_times_mean_free_path_along_worst_axis_1e-16_ohm_m2": 31.0}, "structure": {"cell": {"a": 4.573, "c": 10.793}, "sites": [["Ba", "2g", 0, 0.5, 0.2496], ["Au", "1a", 0, 0, 0], ["Zn", "1c", 0.5, 0.5, 0.5], ["Zn", "1d", 0, 0, 0.5], ["Zn", "2g", 0, 0.5, 0.8739], ["Al", "1b", 0.5, 0.5, 0], ["Al", "2g", 0, 0.5, 0.6232]], "relaxed_in": "r²SCAN", "starting_structure": "a calculated one from the Alexandria database"}, "ground_state": {"method": "r²SCAN", "program": "dft", "energy_above_hull_meV_per_atom": 96, "magnetic_order": "none"}, "notes_on_the_results": {"notes": ["The plasma frequency is 4.77 eV in the ab plane and 3.25 along c, with a root mean square of 4.33. On their own k-mesh, these sums have 0.43 states per eV and atom at the Fermi level.", "The resistivity times λ is 14.2 × 10⁻¹⁶ Ω m² in the ab plane and 31.0 along c, with a harmonic mean of 17.3."]}, "run_times": {"this_property": ["r²SCAN single point with band energies (10 atoms, 196 k-points, bands at 40 k-points): 24 s on 4 vCPUs (Intel Xeon).", "r²SCAN single point with band energies, 6 runs (10 atoms, 196 k-points): from 9 s (bands at 105 k-points) to 47 s (bands at 594 k-points) on 16 vCPUs, summing to 2.7 min.", "BoltzTraP2, band interpolation and Boltzmann transport, 4 runs (10 atoms): from 3 s (6 bands, 40 irreducible k-points) to 10 s (6 bands, 594 irreducible k-points) on 4 vCPUs (AMD EPYC), summing to 24 s.", "Together these used 46 vCPU-minutes."]}}